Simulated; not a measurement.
{"material": "amorphous In₆₂Zn₃₈ oxide", "family": "amorphous oxide semiconductors", "design": {"base": "Zn", "second": "In", "second_percent": 62, "third": null, "third_percent": 0, "fourth": null, "fourth_percent": 0}, "nominal_atomic_percent": {"In": 26.84, "O": 56.71, "Zn": 16.45}, "method": "One cell of this glass, which learned potentials quenched from the melt and DFT then relaxed. One cell's values scatter about the glass's. Springs kept the hot anions from pairing. So fast a quench leaves more disorder than a real glass has, and the composition may really crystallise or unmix. VASP then calculated the cells in r²SCAN+rVV10 at one k-point, without spin. A cell counts as relaxed if no force is over 0.15 eV/Å. A learned potential proposes how the ions follow a strain or a field, and directions in which it slides are pinned. That can leave one cell's modulus a fifth too high. The moduli are Voigt's averages, an upper bound. Neighbours are counted within 1.32 times the cation's usual distance to its three nearest anions, and their means are over the cations. The mean bond length averages each kind of bond's median. The formation energy is from the elements' crystals and molecules, whose runs had their own cutoff and k-meshes, with no correction. The electrons' responses are plain r²SCAN's. ε∞ is from our DFT code, by perturbation theory on a 3×3×3 mesh, with the cells as VASP had relaxed them. The ions' part of κ is VASP's, with Born charges from a finite field at one k-point. The spectrum is VASP's, of independent electrons on a 3×3×3 mesh, with the empty bands raised by HSE06's shift. Tauc's line is fitted where α is 30,000 to 200,000 per cm, and no gap is given where it ends well below the cells' lowest transitions. The index is at 633 nm, from our DFT code's ε∞, with that spectrum's dispersion.", "check_against_measurements": {"summary": "Against measurements on dense films and bulk glasses of oxides and oxynitrides, this method's mean error, and its root-mean-square error in a change, were: density 1% low and 5% (45 cases); Young's modulus 18% low and 21% (29 cases); index 1% high and 3% (34 cases); dielectric constant κ 3% low and 37% (76 cases); Tauc gap 13% low and 23% (31 cases, and 1 with no value). Over amorphous materials of all sorts, they were 1% high and 2% for 50 bond lengths, and 1% high and 13% for 53 coordination numbers. No formation energy or thermal conductivity was compared. Those cases had ε∞ from VASP's finite field at one k-point, so the index and κ with our DFT code's ε∞ haven't been compared with measurements.", "properties": {"density": {"bar": "met", "least_change_taken_as_resolved": "12%"}, "Young's modulus": {"bar": "missed, with an error in a change of 21% (23% among films), against a bar of 11% and 64% for predicting no change", "least_change_taken_as_resolved": "26%"}, "refractive index": {"bar": "missed, with an error in a change of 4.1% among films, against a bar of 3.5% and 19% for predicting no change", "least_change_taken_as_resolved": "7%"}, "dielectric constant κ": {"bar": "missed, with an error in a change of 37% (45% among films), against a bar of 15% and 90% for predicting no change", "least_change_taken_as_resolved": "57%"}, "mean bond length": {"bar": "missed, with an error in a change of 2.7% among films, against a bar of 2% and 22% for predicting no change", "least_change_taken_as_resolved": "4%"}, "mean coordination number": {"bar": "missed, with an error in a change of 13% (15% among films), against a bar of 10% and 69% for predicting no change", "least_change_taken_as_resolved": "17%"}}}, "atoms_in_the_cell": {"In": 26, "O": 55, "Zn": 16}, "density_g_per_cm3": 6.412, "youngs_modulus_gpa": 91.826, "mean_coordination": 4.976, "mean_bond_length_angstrom": 2.099, "formation_energy_ev_per_atom": -1.682, "static_dielectric_constant": 13.81, "refractive_index": 2.217, "bulk_modulus_gpa": 102.529, "shear_modulus_gpa": 33.991, "electronic_dielectric_constant": 4.512, "hse06_gap_between_levels_at_gamma_ev": 2.149, "failures": [], "structure_from_the_learned_potential": {"cubic_cell_side_angstrom": 10.865, "positions_angstrom": {"In": [[5.323, 4.802, 2.504], [1.164, 0.67, 0.999], [8.194, 0.244, 7.556], [10.542, 8.579, 8.225], [4.933, 0.832, 7.96], [5.44, 8.623, 7.747], [2.869, 5.566, 4.484], [7.71, 2.201, 2.664], [10.097, 3.023, 0.57], [0.999, 3.621, 8.817], [10.132, 8.417, 1.483], [7.303, 7.407, 2.378], [5.785, 3.771, 7.586], [8.458, 6.131, 7.595], [0.839, 0.758, 5.653], [2.39, 8.91, 6.375], [1.944, 0.507, 8.738], [6.696, 10.412, 4.696], [8.764, 2.942, 5.641], [4.263, 10.839, 0.322], [3.117, 6.076, 7.577], [1.907, 8.096, 10.425], [0.308, 3.245, 3.682], [1.815, 5.571, 1.303], [5.838, 6.646, 5.209], [6.812, 2.386, 10.5]], "O": [[6.986, 7.402, 6.823], [4.457, 6.47, 3.602], [4.539, 2.381, 6.617], [1.944, 9.961, 4.535], [2.048, 10.148, 10.469], [1.997, 4.817, 6.245], [6.058, 6.307, 1.063], [6.945, 8.325, 4.226], [3.096, 0.847, 1.885], [8.555, 1.568, 0.679], [1.953, 2.213, 4.565], [1.582, 7.204, 5.234], [6.278, 3.191, 1.555], [9.424, 1.896, 7.333], [8.631, 10.28, 5.618], [8.05, 8.79, 0.944], [9.323, 3.528, 2.52], [9.184, 6.446, 1.72], [0.387, 4.783, 10.782], [6.261, 10.384, 6.957], [0.966, 2.582, 1.804], [8.762, 9.553, 8.771], [4.26, 9.21, 1.618], [6.773, 1.885, 8.386], [5.72, 4.185, 9.661], [10.538, 10.45, 1.827], [1.531, 2.023, 7.35], [7.756, 0.123, 2.945], [7.063, 2.274, 4.688], [9.937, 8.597, 3.698], [10.103, 1.53, 4.515], [2.901, 4.414, 8.803], [4.149, 3.642, 3.886], [4.126, 7.7, 6.452], [7.097, 5.612, 3.692], [3.218, 6.572, 10.775], [6.229, 0.394, 10.826], [0.59, 1.864, 10.015], [3.761, 1.344, 9.622], [8.198, 6.627, 9.592], [10.68, 7.879, 10.236], [9.872, 7.338, 6.636], [1.322, 5.044, 3.224], [0.736, 10.16, 7.255], [8.488, 3.922, 10.224], [10.358, 4.812, 7.935], [1.275, 7.67, 1.758], [3.535, 10.134, 7.729], [7.737, 4.274, 7.047], [1.801, 7.684, 8.222], [4.838, 0.272, 4.327], [4.831, 5.253, 6.538], [9.925, 4.584, 4.949], [3.493, 4.228, 1.33], [5.636, 8.446, 9.758]], "Zn": [[1.031, 8.275, 3.722], [7.782, 10.671, 0.986], [3.525, 10.26, 3.224], [9.791, 6.047, 10.613], [7.58, 8.508, 9.92], [2.763, 3.02, 6.174], [0.225, 5.763, 6.099], [5.061, 2.149, 4.694], [2.987, 2.673, 2.572], [3.937, 4.381, 10.38], [9.017, 5.283, 3.299], [8.781, 8.351, 5.299], [4.739, 7.687, 0.542], [8.974, 3.373, 8.461], [7.027, 5.37, 10.522], [9.604, 10.626, 3.615]]}}, "structure_relaxed_by_dft": {"cubic_cell_side_angstrom": 10.835, "positions_angstrom": {"In": [[5.314, 4.788, 2.507], [1.168, 0.672, 0.989], [8.191, 0.257, 7.535], [10.511, 8.565, 8.205], [4.941, 0.835, 7.963], [5.426, 8.609, 7.717], [2.857, 5.559, 4.481], [7.702, 2.176, 2.668], [10.074, 3.019, 0.565], [0.983, 3.616, 8.763], [10.106, 8.379, 1.458], [7.295, 7.398, 2.382], [5.763, 3.771, 7.564], [8.44, 6.109, 7.553], [0.828, 0.763, 5.635], [2.377, 8.887, 6.36], [1.944, 0.521, 8.711], [6.685, 10.407, 4.692], [8.738, 2.94, 5.626], [4.247, 10.795, 0.316], [3.117, 6.058, 7.591], [1.905, 8.071, 10.389], [0.305, 3.244, 3.669], [1.822, 5.546, 1.289], [5.809, 6.647, 5.196], [6.79, 2.388, 10.48]], "O": [[6.972, 7.388, 6.807], [4.437, 6.471, 3.582], [4.533, 2.367, 6.612], [1.912, 9.938, 4.522], [2.071, 10.122, 10.436], [1.991, 4.811, 6.248], [6.046, 6.287, 1.083], [6.906, 8.321, 4.217], [3.099, 0.847, 1.878], [8.537, 1.563, 0.661], [1.949, 2.213, 4.545], [1.578, 7.193, 5.221], [6.248, 3.155, 1.576], [9.429, 1.908, 7.317], [8.637, 10.257, 5.605], [8.027, 8.758, 0.931], [9.291, 3.522, 2.511], [9.153, 6.416, 1.688], [0.408, 4.759, 10.727], [6.259, 10.366, 6.94], [0.963, 2.577, 1.795], [8.754, 9.562, 8.775], [4.244, 9.169, 1.622], [6.792, 1.896, 8.361], [5.708, 4.166, 9.642], [10.535, 10.398, 1.827], [1.519, 2.022, 7.313], [7.738, 0.102, 2.926], [7.041, 2.204, 4.7], [9.877, 8.524, 3.663], [10.065, 1.532, 4.49], [2.902, 4.358, 8.77], [4.142, 3.663, 3.912], [4.118, 7.698, 6.414], [7.073, 5.598, 3.701], [3.213, 6.53, 10.698], [6.204, 0.391, 10.764], [0.583, 1.846, 9.975], [3.754, 1.377, 9.608], [8.168, 6.613, 9.54], [10.649, 7.852, 10.205], [9.848, 7.332, 6.619], [1.31, 5.044, 3.214], [0.731, 10.141, 7.24], [8.467, 3.938, 10.22], [10.306, 4.812, 7.916], [1.29, 7.639, 1.74], [3.521, 10.128, 7.704], [7.704, 4.262, 7.012], [1.798, 7.661, 8.194], [4.812, 0.265, 4.322], [4.812, 5.257, 6.535], [9.895, 4.585, 4.944], [3.491, 4.207, 1.348], [5.599, 8.427, 9.731]], "Zn": [[1.011, 8.239, 3.702], [7.757, 10.634, 0.959], [3.495, 10.223, 3.221], [9.751, 5.997, 10.555], [7.553, 8.486, 9.88], [2.77, 3.019, 6.157], [0.23, 5.766, 6.079], [5.036, 2.144, 4.687], [2.98, 2.655, 2.605], [3.911, 4.265, 10.358], [8.998, 5.284, 3.29], [8.736, 8.318, 5.29], [4.717, 7.64, 0.544], [8.909, 3.357, 8.453], [6.993, 5.383, 10.494], [9.585, 10.567, 3.605]]}}, "run_times": ["melt and quench on the learned potential PET-MAD-S 1.6, 2 runs (97 atoms): 3,447 to 5,410 s each on 16 vCPUs (AMD EPYC, Intel Xeon).", "r²SCAN response to a field in our DFT code, 4 runs (97 atoms): 27 to 47 s each on one H100."]}